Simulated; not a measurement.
{"formula": "Pd12AuSn3", "space_group": "P4/mmm", "property": "electric field gradients and quadrupole couplings", "method": {"name": "r²SCAN", "program": "our DFT code", "known_error": "These runs use's own PAW data, which differ from the ground state's."}, "notes": ["The gradients are for atoms at rest. Vzz is the tensor's principal value of largest size. A coupling is the size of eQVzz/h, for the isotope's tabulated quadrupole moment Q (Stone, IAEA, INDC(NDS)-0833, 2021). A site's number counts its element's sites in the structure's order.", "Spin–orbit coupling is left out, which can move the gradients at and beside Au and Sn. In our tests it moved some heavy elements' by next to nothing, and Bi's in Bi₂Se₃ by over half."], "caution": "Some of these results are doubtful; see the notes after them.", "values": {"sites": {"Pd1": {"Vzz_1e21_V_per_m2": 2.28, "asymmetry": 0.0, "isotope": "105Pd", "quadrupole_coupling_size_MHz": 36.4, "highest_NQR_line_MHz": 10.9}, "Pd2": {"Vzz_1e21_V_per_m2": -7.97, "asymmetry": 0.0, "isotope": "105Pd", "quadrupole_coupling_size_MHz": 127, "highest_NQR_line_MHz": 38.1}, "Pd3": {"Vzz_1e21_V_per_m2": -7.15, "asymmetry": 0.0, "isotope": "105Pd", "quadrupole_coupling_size_MHz": 114, "highest_NQR_line_MHz": 34.2}, "Pd4": {"Vzz_1e21_V_per_m2": -3.03, "asymmetry": 0.25, "isotope": "105Pd", "quadrupole_coupling_size_MHz": 48.3, "highest_NQR_line_MHz": 14.3}, "Pd5": {"Vzz_1e21_V_per_m2": -8.5, "asymmetry": 0.06, "isotope": "105Pd", "quadrupole_coupling_size_MHz": 136, "highest_NQR_line_MHz": 40.6}, "Au": {"Vzz_1e21_V_per_m2": 2.24, "asymmetry": 0.0, "Vzz_axis": "along c", "isotope": "197Au", "quadrupole_coupling_size_MHz": 29.6, "highest_NQR_line_MHz": 14.8}, "Sn1": {"Vzz_1e21_V_per_m2": -0.2, "asymmetry": 0.0}, "Sn2": {"Vzz_1e21_V_per_m2": -1.99, "asymmetry": 0.0}}}, "structure": {"cell": {"a": 4.004, "c": 15.874}, "sites": [["Pd", "1a", 0, 0, 0], ["Pd", "1b", 0, 0, 0.5], ["Pd", "2g", 0, 0, 0.2503], ["Pd", "4i", 0, 0.5, 0.1254], ["Pd", "4i", 0, 0.5, 0.3741], ["Au", "1c", 0.5, 0.5, 0], ["Sn", "1d", 0.5, 0.5, 0.5], ["Sn", "2h", 0.5, 0.5, 0.2461]], "relaxed_in": "r²SCAN", "starting_structure": "a calculated one from the Alexandria database"}, "ground_state": {"method": "r²SCAN", "program": "our DFT code", "energy_above_hull_meV_per_atom": 21, "magnetic_order": "none"}, "notes_on_the_results": {"notes": ["At Au, a coarser mesh of k-points changes the gradient by 7%.", "By Löwdin's projections in our DFT code, Au's d orbitals hold 9.69 electrons, and dxy + dx²−y² − (dxz + dyz)/2 − dz² is 0.00, with z along the axis of Vzz. These counts move charge from anions to cations, so they compare only between sites with like neighbours, and to about 0.03 electron. A positive imbalance makes Vzz more positive, but uneven p orbitals, which aren't counted, often outweigh it.", "The gradient at Pd1, Pd2, Pd3, Pd4 and Pd5 is what is left of large parts that cancel. In our repeats of gradients over 0.3 × 10²¹ V/m² that passed our other checks, our DFT code's and VASP's sizes differed by over a quarter at 3 of 36 sites of Pd.", "The gradient at Au is less sure than the known error says. Those of linear gold(I) were 11 to 38% too small, and those of square-planar gold(III) up to 1.9 mm/s off, most of all where the measured one is near zero.", "At Pd1, Pd2, Pd3, Pd4, Pd5, Sn1 and Sn2, a coarser mesh of k-points may change the gradient by up to a quarter, or by 0.04 × 10²¹ V/m² where it is small."]}, "run_times": {"this_property": ["Our DFT code, r²SCAN single point with electric field gradients (16 atoms, 726 k-points): 1.8 min on 4 vCPUs (Intel Xeon).", "Our DFT code, r²SCAN single point with electric field gradients on a coarser k-mesh as a check (16 atoms, 324 k-points): 76 s on 4 vCPUs (Intel Xeon).", "Our DFT code, r²SCAN single point (16 atoms, 864 k-points): 18 s on 16 vCPUs (AMD EPYC).", "Together these used 17 vCPU-minutes."]}}